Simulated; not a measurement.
{"material": "amorphous SiO₂/largely crystalline HfO₂ with an oxide layer of 75% Gd and 25% Ra", "family": "dipole layers between amorphous silica and largely crystalline hafnia", "design": {"dopant": "Gd", "codopant": "Ra", "share": 25}, "added_cations_1e14_per_cm2": {"Gd": 5.44, "Ra": 1.81}, "method": "Learned potentials made this structure. NEP89 quenched the two films, and PET-MAD relaxed them, and then, with every mass set to 25 u, melted the middle of the stack at 5000 K, held it at 3200 K for 4.5 ps, cooled it to 1400 K in 9 ps and then to 100 K, and relaxed it. r²SCAN in VASP at 420 eV (PAW, Γ point, dipole correction) then relaxed it for up to 12 steps, towards 0.12 eV/Å. Atoms tagged 0 stayed where the potentials put them, and those tagged 2 moved as one body. A threshold shift is the vacuum step of a blank, which is the same stack with a layer of HfO₂, less this stack's. The learned potential is poor for open 4f shells, so it melted Y in place of Gd, and only the DFT relaxation tells the two apart. There Gd is trivalent, with its 4f electrons held in the core, so their levels are left out of the gap. Our DFT code has no PAW file of Eu, Gd or Yb with 4f in the core, so VASP calculated these cells. The undoped ones are our DFT code's.", "check_against_measurements": "This method missed its check: for six elements, differences between mean shifts were 0.32 V off, where 0.25 was allowed and predicting no change gives 0.44. That supports a large change's direction, and not its size. The other quantities are unchecked. Measured with Gd alone, in other stacks: about −0.35 V from a cap of unknown dose, though +0.11 V without the gate's silicon overlayer (Caraveo-Frescas et al., Applied Physics Letters, 2012). No measured shift was compared for Ra.", "limits": "There is no silicon channel, gate metal or fixed charge, and the layer was put at the interface by hand. The potentials have no explicit long-range electrostatics. PET-MAD's energies favour large dipoles more than r²SCAN's do, so it probably exaggerates differences between layers. The slab's free faces can set its gap. The melt's height is fixed by an assumed volume for each oxide, which the added thickness mostly repeats.", "note": "This is one small glass. Its step scatters from glass to glass by 0.6 to 1.2 V, depending on the layer, so only the mean of many is a prediction. A state's shares are of its weight inside VASP's PAW spheres, and another division would give other shares.", "zero_of_the_shifts": "The blank only adds HfO₂ to HfO₂, which should shift nothing, yet its vacuum step lies 0.26 ± 0.05 V from that of the stack with no layer, for an unknown cause. So the zero of these shifts is unsure by about that much, and those from the blank were mostly more negative than the measured ones.", "threshold_shift_of_all_cells_V": {"mean": -0.665, "standard_error": 0.073, "cells": 128, "mean_from_the_stack_with_no_layer": -0.4}, "r2SCAN": {"vacuum_step_hafnia_less_silica_eV": -0.252, "slab_gap_eV": 3.867, "highest_filled_state_shares": {"O": 0.95, "Si": 0.0, "Hf": 0.05, "Gd": 0.0, "Ra": 0.0}, "lowest_empty_state_shares": {"O": 0.16, "Si": 0.01, "Hf": 0.62, "Gd": 0.2, "Ra": 0.01}, "threshold_shift_V": -0.633, "largest_force_left_eV_per_angstrom": 0.127, "dopants": {"Gd": {"effective_coordination_number": 4.56, "oxygen_bond_angstrom": 2.25, "share_of_its_oxygens_on_Si": 0.32, "share_of_its_oxygens_on_Hf": 0.64}, "Ra": {"effective_coordination_number": 6.87, "oxygen_bond_angstrom": 2.87, "share_of_its_oxygens_on_Si": 0.39, "share_of_its_oxygens_on_Hf": 0.67}}, "Si_O_Si_bridges": 43, "oxygens_on_one_Si": 10, "O_O_bonds": 0}, "structure_from_the_learned_potentials": {"cell_angstrom": [10.5, 10.5, 29.0], "elements": "O Si O O O O Si O O O Si O O Si O O Si Si Si O O Si O O O Si Si O Si O O O Si O O Si Si O O Si O Si O Si O O O O Si Si O O Si O O Si O O Si O O O O O O O Si O O O Si O O O Hf O O O O O Hf O O Hf O O Hf O O O Hf O O O Hf O O O Hf O Hf O O O O O O O O O O O Hf O O Hf Hf Hf O O Hf O O Hf Hf Hf Hf Hf Hf Hf O O O Hf Hf Hf O O O O O O Hf O Gd O O O O O O Gd Gd Gd Gd O O Ra O Gd O O Ra", "tags": "0100100010110011011101001011001101001001100010000001001000010111011011111122122211121122122121122121112221121222221121222221212221111111211112121111111111111111111", "positions_angstrom": [[7.891, 5.193, 6.154], [9.325, 1.95, 10.478], [6.822, 0.282, 7.884], [1.609, 0.13, 7.835], [1.643, 5.512, 13.873], [0.536, 1.276, 5.713], [8.693, 3.921, 6.819], [8.406, 7.182, 7.856], [2.299, 0.077, 14.535], [0.491, 7.145, 7.748], [8.905, 4.712, 9.892], [7.89, 1.844, 9.686], [2.058, 3.404, 5.205], [9.74, 7.282, 8.794], [9.744, 6.096, 9.909], [6.938, 9.298, 9.987], [4.563, 2.6, 8.093], [0.975, 9.635, 14.767], [2.579, 7.585, 10.949], [7.387, 4.781, 10.529], [5.439, 8.671, 7.588], [0.104, 5.936, 14.124], [3.94, 5.146, 5.066], [1.858, 6.798, 5.475], [4.147, 2.527, 9.64], [4.308, 0.776, 5.764], [6.286, 6.002, 10.728], [10.243, 6.554, 15.606], [6.03, 9.64, 8.738], [7.02, 7.79, 5.682], [4.06, 0.983, 11.879], [9.644, 1.299, 11.851], [7.302, 1.797, 8.15], [9.402, 8.623, 9.586], [4.41, 7.724, 5.32], [0.564, 7.515, 6.152], [8.15, 8.528, 10.645], [9.622, 7.086, 5.524], [4.414, 2.258, 5.016], [10.402, 8.37, 12.281], [6.613, 2.742, 13.688], [1.221, 1.483, 8.637], [6.127, 2.892, 8.191], [3.434, 6.524, 5.802], [3.34, 7.8, 12.41], [3.928, 3.719, 7.138], [5.436, 10.142, 5.407], [4.317, 1.161, 7.356], [8.194, 6.815, 6.275], [3.628, 3.622, 5.55], [8.135, 2.38, 6.866], [1.775, 8.205, 15.09], [0.884, 2.815, 6.134], [3.536, 6.479, 7.412], [10.243, 1.568, 9.179], [1.424, 10.497, 6.213], [8.848, 4.271, 8.379], [2.868, 0.084, 5.476], [5.616, 8.594, 5.971], [9.606, 3.598, 10.808], [0.703, 9.109, 5.894], [7.383, 7.158, 11.05], [1.037, 8.047, 11.128], [4.78, 10.427, 9.552], [10.112, 3.799, 6.045], [2.176, 1.152, 9.972], [3.771, 6.697, 9.026], [1.507, 2.741, 7.65], [5.315, 6.29, 9.457], [8.936, 8.981, 11.954], [3.81, 1.039, 10.278], [3.344, 8.197, 9.61], [8.364, 3.459, 16.977], [0.967, 0.904, 18.487], [10.078, 0.562, 22.455], [8.331, 9.946, 22.168], [1.513, 5.996, 17.739], [6.579, 9.624, 23.98], [8.329, 7.222, 21.976], [8.326, 1.972, 21.968], [5.017, 0.167, 16.612], [2.952, 3.894, 19.043], [4.146, 7.175, 15.189], [4.828, 8.476, 23.557], [6.395, 1.146, 17.79], [8.194, 6.599, 17.787], [1.327, 8.478, 23.561], [1.327, 4.7, 22.17], [3.608, 1.34, 17.881], [4.827, 9.947, 22.165], [8.327, 3.223, 23.554], [6.571, 5.745, 20.21], [8.328, 4.697, 22.168], [3.725, 3.386, 13.498], [2.675, 7.468, 16.9], [3.079, 1.931, 23.924], [3.082, 7.182, 23.933], [0.553, 9.482, 13.21], [6.578, 5.811, 22.459], [5.662, 3.205, 19.597], [7.006, 9.84, 18.768], [0.374, 3.78, 18.752], [4.826, 4.699, 22.169], [6.574, 7.183, 23.928], [6.577, 1.931, 23.922], [5.453, 4.846, 17.389], [6.496, 9.087, 16.908], [4.824, 7.224, 21.973], [1.291, 8.588, 17.826], [4.826, 1.973, 21.968], [10.074, 1.93, 23.927], [1.327, 9.948, 22.168], [3.077, 0.562, 22.453], [1.324, 7.226, 21.978], [4.349, 7.058, 18.157], [8.183, 7.053, 19.759], [8.329, 8.476, 23.559], [1.402, 5.327, 19.569], [3.076, 9.624, 23.981], [1.324, 1.975, 21.971], [4.826, 3.223, 23.554], [10.079, 9.622, 23.984], [10.075, 7.18, 23.936], [2.481, 10.123, 18.691], [10.077, 5.813, 22.462], [1.849, 2.543, 17.903], [1.326, 3.226, 23.556], [6.58, 0.56, 22.453], [3.076, 5.814, 22.461], [4.874, 1.802, 13.595], [2.718, 8.725, 20.078], [3.282, 6.028, 20.32], [3.085, 0.816, 20.36], [3.561, 8.906, 14.183], [4.457, 7.974, 20.023], [4.784, 4.879, 19.24], [6.577, 4.372, 23.982], [4.816, 9.847, 18.939], [6.672, 0.657, 20.342], [9.993, 5.96, 20.218], [5.598, 5.594, 12.122], [10.077, 4.371, 23.984], [4.862, 1.405, 19.709], [3.076, 4.372, 23.984], [3.816, 5.516, 13.509], [6.578, 5.322, 14.931], [10.247, 9.915, 15.71], [10.054, 6.96, 12.992], [2.83, 6.046, 10.301], [6.537, 8.286, 19.944], [1.153, 3.089, 16.171], [9.807, 8.283, 17.06], [6.442, 3.348, 16.152], [6.156, 6.784, 16.576], [7.527, 4.577, 13.167], [8.817, 8.93, 18.948], [5.034, 10.168, 14.464], [8.363, 3.092, 19.583], [9.633, 4.594, 14.083], [10.104, 4.546, 16.652], [4.856, 1.916, 15.606], [3.462, 9.373, 16.761], [1.02, 2.391, 13.375]]}, "structure_after_r2SCAN": {"cell_angstrom": [10.5, 10.5, 29.0], "elements": "O Si O O O O Si O O O Si O O Si O O Si Si Si O O Si O O O Si Si O Si O O O Si O O Si Si O O Si O Si O Si O O O O Si Si O O Si O O Si O O Si O O O O O O O Si O O O Si O O O Hf O O O O O Hf O O Hf O O Hf O O O Hf O O O Hf O O O Hf O Hf O O O O O O O O O O O Hf O O Hf Hf Hf O O Hf O O Hf Hf Hf Hf Hf Hf Hf O O O Hf Hf Hf O O O O O O Hf O Gd O O O O O O Gd Gd Gd Gd O O Ra O Gd O O Ra", "tags": "0100100010110011011101001011001101001001100010000001001000010111011011111122122211121122122121122121112221121222221121222221212221111111211112121111111111111111111", "positions_angstrom": [[7.891, 5.193, 6.154], [9.323, 1.886, 10.436], [6.822, 0.282, 7.884], [1.609, 0.13, 7.835], [1.66, 5.033, 13.63], [0.536, 1.276, 5.713], [8.693, 3.921, 6.819], [8.406, 7.182, 7.856], [2.406, -0.405, 14.476], [0.491, 7.145, 7.748], [8.98, 4.67, 9.892], [7.877, 1.854, 9.675], [2.058, 3.404, 5.205], [9.74, 7.282, 8.794], [9.766, 6.081, 9.896], [6.954, 9.395, 10.018], [4.563, 2.6, 8.093], [1.065, 9.184, 14.75], [2.571, 7.36, 10.96], [7.468, 4.691, 10.515], [5.439, 8.671, 7.588], [0.138, 5.474, 13.932], [3.94, 5.146, 5.066], [1.858, 6.798, 5.475], [4.154, 2.47, 9.643], [4.308, 0.776, 5.764], [6.287, 5.842, 10.656], [10.311, 6.042, 15.43], [6.03, 9.64, 8.738], [7.02, 7.79, 5.682], [4.014, 0.776, 11.823], [9.572, 1.151, 11.776], [7.302, 1.797, 8.15], [9.378, 8.628, 9.568], [4.41, 7.724, 5.32], [0.564, 7.515, 6.152], [8.103, 8.472, 10.607], [9.622, 7.086, 5.524], [4.414, 2.258, 5.016], [10.382, 8.046, 12.255], [6.718, 2.226, 13.554], [1.221, 1.483, 8.637], [6.127, 2.892, 8.191], [3.434, 6.524, 5.802], [3.305, 7.472, 12.419], [3.928, 3.719, 7.138], [5.436, 10.142, 5.407], [4.317, 1.161, 7.356], [8.194, 6.815, 6.275], [3.628, 3.622, 5.55], [8.135, 2.38, 6.866], [1.817, 7.719, 15.025], [0.884, 2.815, 6.134], [3.536, 6.479, 7.412], [10.22, 1.54, 9.118], [1.424, 10.497, 6.213], [8.848, 4.271, 8.379], [2.868, 0.084, 5.476], [5.616, 8.594, 5.971], [9.674, 3.519, 10.769], [0.703, 9.109, 5.894], [7.257, 7.113, 10.8], [1.03, 7.851, 11.075], [4.731, 10.372, 9.485], [10.112, 3.799, 6.045], [2.149, 1.166, 9.973], [3.779, 6.545, 9.023], [1.507, 2.741, 7.65], [5.291, 6.016, 9.377], [8.902, 8.662, 11.972], [3.784, 0.966, 10.247], [3.436, 8.026, 9.701], [8.574, 2.817, 16.816], [1.18, 0.299, 18.332], [10.237, -0.113, 22.276], [8.489, 9.271, 21.99], [1.588, 5.464, 17.598], [6.737, 8.949, 23.801], [8.488, 6.547, 21.797], [8.485, 1.298, 21.79], [5.217, -0.375, 16.502], [3.115, 3.338, 18.799], [4.198, 6.572, 15.084], [4.986, 7.801, 23.378], [6.56, 0.541, 17.718], [8.366, 5.968, 17.657], [1.486, 7.803, 23.382], [1.485, 4.024, 21.992], [3.775, 0.724, 17.735], [4.986, 9.272, 21.987], [8.486, 2.548, 23.376], [6.714, 5.112, 20.054], [8.487, 4.022, 21.99], [3.892, 2.952, 13.546], [2.844, 6.859, 16.77], [3.238, 1.256, 23.746], [3.241, 6.507, 23.754], [0.494, 9.132, 13.236], [6.736, 5.136, 22.281], [5.78, 2.59, 19.428], [7.164, 9.21, 18.634], [0.559, 3.172, 18.592], [4.984, 4.024, 21.991], [6.733, 6.508, 23.749], [6.735, 1.256, 23.744], [5.65, 4.315, 17.27], [6.706, 8.545, 16.753], [4.982, 6.548, 21.794], [1.561, 8.036, 17.718], [4.984, 1.298, 21.79], [10.233, 1.255, 23.749], [1.486, 9.273, 21.989], [3.236, -0.113, 22.275], [1.483, 6.55, 21.8], [4.448, 6.468, 18.02], [8.329, 6.405, 19.614], [8.488, 7.8, 23.38], [1.546, 4.709, 19.409], [3.235, 8.949, 23.802], [1.483, 1.3, 21.792], [4.985, 2.548, 23.376], [10.238, 8.947, 23.805], [10.234, 6.505, 23.758], [2.688, 9.545, 18.573], [10.236, 5.138, 22.284], [2.016, 1.952, 17.733], [1.484, 2.551, 23.378], [6.738, -0.115, 22.274], [3.235, 5.139, 22.283], [4.979, 1.332, 13.553], [2.915, 8.152, 19.987], [3.436, 5.396, 20.164], [3.27, 0.208, 20.208], [3.669, 8.453, 14.249], [4.607, 7.35, 19.886], [4.938, 4.269, 19.09], [6.735, 3.697, 23.804], [4.966, 9.228, 18.744], [6.818, -0.007, 20.2], [10.141, 5.318, 20.058], [5.633, 5.372, 12.036], [10.236, 3.696, 23.806], [5.053, 0.786, 19.565], [3.234, 3.697, 23.806], [3.844, 5.076, 13.384], [6.77, 4.821, 14.791], [10.388, 9.467, 15.763], [10.086, 6.568, 12.851], [2.767, 5.856, 10.2], [6.673, 7.634, 19.756], [1.348, 2.551, 16.015], [10.032, 7.713, 16.989], [6.643, 2.83, 16.0], [6.349, 6.255, 16.433], [7.626, 4.078, 12.972], [8.964, 8.294, 18.875], [5.172, 9.696, 14.31], [8.493, 2.473, 19.438], [9.701, 4.118, 13.875], [10.263, 4.006, 16.506], [5.03, 1.381, 15.543], [3.719, 8.747, 16.47], [1.165, 1.974, 13.255]]}, "run_times": ["melt and quench of 2 cells with the learned potential PET-MAD, 64 runs (163 atoms): 2,218 to 5,334 s each on 4 vCPUs (AMD EPYC, Intel Xeon).", "r²SCAN relaxation in VASP, 128 runs (163 atoms): 1,166 to 4,806 s each on 16 vCPUs (AMD EPYC, Intel Xeon).", "HSE06 single point in VASP, 4 runs (163 atoms): 1,309 to 2,585 s each on 16 vCPUs (AMD EPYC, Intel Xeon)."]}